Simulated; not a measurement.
{"formula": "LaNiP", "space_group": "P6_3/mmc", "property": "surface energy and work function", "of": {"face": "(0 0 0 1)", "termination": "half a plane of La, with NiP at 2.07 Å beneath it as cut"}, "method": {"name": "r²SCAN on a slab", "program": "dft", "known_error": "In our r²SCAN tests, work functions were 0.2 eV too low on average and up to 0.7 (37 faces of 16 crystals), and five elements' mean surface energies within 21% of measurement; compounds' are untested."}, "notes": ["The slab has no spin, so any moment that Ni would take up at the face is left out.", "The surface stress is rough: in our test on one face of a metal, it went from 0.8 to 1.9 N/m with the mesh and the thickness.", "The cut leaves half of one plane on each side, and a face that ends in a whole plane can have very different values.", "The cut breaks 21.5 La–Ni (3.12 Å), 21.5 La–P (3.10 Å) and 14.3 La–La (4.01 Å) bonds per nm², for the two new faces together.", "The slab is bare and stoichiometric. A learned potential (PET-OMat) chose its cut and starting positions, from which r²SCAN relaxed it. A reconstruction may have been missed, and no other thickness was tried."], "caution": "Some of these results are doubtful; see the notes after them.", "structure": {"cell": {"a": 4.014, "c": 16.477}, "sites": [["La", "2a", 0, 0, 0], ["La", "2b", 0, 0, 0.25], ["Ni", "4f", "1/3", "2/3", 0.1236], ["P", "4f", "1/3", "2/3", 0.6255]], "relaxed_in": "r²SCAN", "starting_structure": "a calculated one from the Materials Project", "slab": {"atoms": 24, "thickness_A": 16.5, "surface_cell": {"a": 4.01, "b": 6.95, "gamma": 90.0}}}, "values": {"surface_energy_J_per_m2": 1.49, "work_function_eV": 2.13, "tensile_surface_stress_averaged_over_directions_N_per_m": 0.8, "outer_atoms_move_out_from_slab_middle_A": {"La": -0.37}}, "ground_state": {"method": "r²SCAN", "program": "dft", "energy_above_hull_meV_per_atom": 11, "magnetic_order": "none"}, "notes_on_the_results": {"notes": ["Those differ slightly, which adds to the error of any difference between the runs, and can by itself fail a check.", "The remaining notes are on the crystal's structure and ground state.", "The crystal lies 11 meV per atom above another structure of this formula, in space group P6_3/mmc too but with its atoms arranged differently."]}, "run_times": {"this_property": ["The learned potential PET-OMat, first guess at the structure, which DFT may not use (12 atoms): 9 s on 4 vCPUs (Intel Xeon).", "The learned potential PET-OMat, screening and relaxations of candidate slabs, 3 runs (at most 112 atoms): from 23 s (1 face) to 2.9 min (14 faces) on 16 vCPUs (AMD EPYC), summing to 3.8 min.", "r²SCAN relaxation in a fixed cell, 4 runs (cell with vacuum): from 58 s (36 atoms, 27 k-points, 7 steps) to 1.8 min (48 atoms, 18 k-points, 6 steps) on 16 vCPUs (Intel Xeon), summing to 5.1 min.", "r²SCAN single point, 6 runs: from 45 s (12 atoms, 1,064 k-points) to 4.1 min (12 atoms, 1,050 k-points) on 16 vCPUs (Intel Xeon), summing to 10 min.", "r²SCAN single point (24 atoms, 112 k-points, cell with vacuum): 2.5 min on 16 vCPUs (Intel Xeon).", "Together these used 5.8 vCPU-hours.", "These runs were for 4 cuts of its faces together."]}}